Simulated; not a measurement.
{"formula": "HfFeAs", "space_group": "Pnma", "property": "magnetic ground state among collinear orders", "method": {"name": "r²SCAN", "program": "dft", "known_error": "On metals of V to Ni other than oxides and halides in our tests, it told rightly whether a magnet has a net moment or is an antiferromagnet in 82 of 96, made strong magnets' net moments 14% too large on average, and gave moments to 13 of 22 that have no magnetic order. Its competing phases and elements may have used any of our builds. Put on one zero, their energies agreed within 0.13 meV per atom in nine of ten, but about one magnetic run in fifty ended in another state."}, "notes": ["The moments are spins alone, and a site's is that within a sphere whose radius is about 0.4 of its atom's shortest bond.", "The values with spin–orbit coupling rest on a further run, with no atom moved and the spins started along c. All the others leave it out.", "r²SCAN puts the magnetic metals Cr, Fe and Co too low in energy beside many of their compounds, so one that has been made can seem unstable, most of all where that element is among its competing phases.", "Plain r²SCAN's moments in the antiferromagnetic metals that we tested were about right where the measured ones are large, but 1 to 2 μB too high where those are about 2 μB or less. Plain r²SCAN also gives moments, small or large, to many metals that have no magnetic order."], "caution": "Some of these results are doubtful; see the notes after them.", "structure": {"cell": {"a": 6.539, "b": 3.659, "c": 7.776}, "sites": [["Hf", "4c", 0.0383, 0.25, 0.17], ["Fe", "4c", 0.1308, 0.25, 0.5622], ["As", "4c", 0.2618, 0.25, 0.8695]], "relaxed_in": "r²SCAN", "starting_structure": "a calculated one from the Materials Project"}, "values": {"magnetic_order": "antiferromagnetic", "kind_of_order_is_decided_in_this_method": true, "net_moment_μB_per_formula_unit": 0.0, "site_moments_μB": {"Fe": [2.47, -2.47]}, "with_spin_orbit": {"sizes_of_spin_moments_μB": {"Fe": 2.47}}, "without_it_on_the_same_k_points": {"sizes_of_spin_moments_μB": {"Fe": 2.47}}, "list_of_orders": [{"order": "the ground state's order (spins opposed in none of the Fe–Fe pairs at 2.68 Å and all at 4.38 Å)", "energy_meV_per_magnetic_atom": -54}, {"order": "spins opposed in none of the Fe–Fe pairs at 2.68 Å and half at 4.38 Å", "energy_meV_per_magnetic_atom": -37}, {"order": "parallel spins", "energy_meV_per_magnetic_atom": 0}, {"order": "spins opposed in all of the Fe–Fe pairs at 2.68 Å and all at 4.38 Å", "energy_meV_per_magnetic_atom": 53}]}, "ground_state": {"method": "r²SCAN", "program": "dft", "energy_above_hull_meV_per_atom": 103}, "notes_on_the_results": {"notes": ["By their coarse meshes of k-points, the list's energies can be several meV off.", "Another structure of this formula, one built by analogy with a form of HfRuAs, in space group P-62m, lies 21 meV per atom below the crystal.", "Spins are parallel out to 3.66 Å, and opposed in all of the Fe–Fe pairs at 4.38 Å and in all at 4.57 Å. The spins form (100) layers 1.6 to 1.7 Å apart, two up and two down.", "This is the lowest state found from 30 collinear starts. The list's distances and energies, per Fe, are from rougher runs with fewer k-points, on one structure close to the final one. With the two compared states relaxed and with the full k-points, this state lies 32 meV per Fe below parallel spins. The list leaves out further states, from +108 up."]}}